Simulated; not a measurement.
{"film": "amorphous In–Ga–Zn oxide (In:Ga:Zn = 3:1:1)", "defect": "one H in an oxygen vacancy", "method": "Plane-wave PAW DFT in VASP 6.6.1, with the potentials In_d, Ga_d_GW, Zn, O and H, at 450 eV, in a periodic amorphous cell of about 72 metal atoms, made self-consistent at the one k-point (¼, ¼, ¼). Each run begins with a rough one in PBEsol, which in a charged cell gives a BRMIX warning, as it starts from neutral atoms. Every run is a single point at a structure that r²SCAN relaxed in our DFT code, in a cell that a learned potential had quenched. A defect's structure is a minimum from a search about one site. It needn't be the lowest there, nor its charge the stable one. The cell has one defect for about 100 O, and a uniform background cancels any charge. Its O are matched to the perfect film's by the least movement, which also names any vacant site, and a distance from the defect is from the nearest of that site and its H. r²SCAN and LAK are meta-GGAs, and HSE06 is a screened hybrid. A quadrupole coupling, as NMR sees it, is C_Q = eQV_zz/h, where V_zz is the largest principal value in size of the electric field gradient at the nucleus, with the atoms at rest and no spin. η is that tensor's asymmetry, from 0 to 1, and near 1 the sign of C_Q means little. Q is 2.85783 for ²H, −25.58 for ¹⁷O, 772 for ¹¹⁵In, 107 for ⁷¹Ga and 122 for ⁶⁷Zn, in mb (Pyykkö, Mol. Phys. 116, 1328, 2018), the last good to 8%. The cores are frozen, so their polarisation is left out. The atoms described are any H, any hydroxyl's O, the nearest metal to any H on metal and, where electrons are trapped, the nearby metal or pair of metals whose spheres gain most s electrons in r²SCAN. Beside an H, those must also match the metals that hold the electrons in our DFT code. If that leaves no O or no metal, the most changed one is added, which is that within 4 Å whose 1s level the defect moves most, up or down. In, Ga and Zn count as bonded to O within 2.65, 2.35 and 2.5 Å, and to H within 2.45, 2.2 and 2.25, and H to O within 1.3.", "film's_making": "The film is modelled by 8 cubic, periodic and stoichiometric cells of 168 atoms, with no surface and no hydrogen of their own. A learned potential cooled each from a melt, at 10 K/ps from 1,900 to 700 K, at no pressure. r²SCAN relaxed the cells to zero pressure, though a cube keeps a shear stress of about 1 GPa, and aged them: it put a vacancy (neutral, and +2) or a proton at each O, or a hydride beside each metal atom, relaxed, undid that and relaxed again, and kept any form that was over 0.04 eV lower with no O–O or metal–metal bond. A wider search can still find lower ones. A sputtered or ALD film isn't made so, and its structure may differ.", "known_errors": "Against PySCF's r²SCAN with all electrons in 11 small molecules, the gradients at In, Ga and Zn were on average 10 to 12% too small with the usual potentials, and 2 to 4% with semicore ones, which free the next s and p shells. With either they were about 4% too small at O, and 3% too large at H. In four cells of amorphous InGaZnO₄, semicore potentials raised In's by 10%, Ga's by 9% and Zn's by 4%. No value here is corrected for that. In five defects' cells with the usual potentials, a cutoff of 600 eV or four k-points moved an element's in r²SCAN by under 1% on average. No larger cell was tried, and no second code has repeated a film.", "lab_check": "Against seven measured couplings of Zn, Ga and O in crystalline oxides and hydroxides, r²SCAN's median miss was 20%, which misses our bar of 15%, LAK's 20% and HSE06's 18%. r²SCAN's were 20 to 26% too small at three Ga, 43% at the one Zn, and up to 17% too large at three O. With semicore potentials, which we tried afterwards, its median miss was 18%. We found none at In or H, or in a film.", "series": "Quadrupole couplings: single H atoms in oxygen vacancies in amorphous In–Ga–Zn oxide (In:Ga:Zn = 3:1:1)", "cell": {"name": "cell 3, site 118", "atoms_with_no_defect": "In42 Ga14 Zn14 O98", "side_Å": 13.0, "film's_density_g/cm³": 6.27}, "charge": "−1", "hydrogen_is": "H on metal", "metals_about_the_vacant_site_in_the_perfect_film": "In2Zn2", "atoms_within_4_Å_of_the_defect_or_described_below,_by_their_numbers_in_this_cell,_xyz_in_Å": "the vacant site: -0.66 0.02 0.12; H 167: 0.00 0.00 0.00; Zn 59: 0.75 0.47 1.40; In 41: 0.81 -1.61 -0.89; In 22: -2.87 0.53 -0.28; Ga 43: -0.94 1.80 -1.57; O 156: -1.11 -2.43 0.25; Zn 65: -1.41 -1.48 2.06; O 114: 2.05 -1.45 0.87; O 83: -0.08 2.84 -0.24; O 92: 2.46 1.32 0.83; O 121: 0.17 -0.69 2.87; O 149: 0.36 1.18 -2.72; O 147: -3.07 -0.40 1.85; O 101: 2.42 -0.48 -1.77; O 129: -0.61 -1.77 -2.48; Ga 46: -2.02 -2.46 -1.40; O 138: 0.20 2.12 2.41; O 87: -2.68 2.29 1.32; O 130: -3.31 -1.19 -1.43; Ga 42: -0.99 3.07 1.41; Ga 45: 1.77 2.87 0.04; Ga 51: 2.18 1.15 -2.62; In 19: 3.73 -0.44 -0.15; O 111: 1.18 -3.72 -0.59", "about_this_form": ["A wider search in r²SCAN has since found a lower form at this site and charge.", "In r²SCAN this form's highest filled level lies over the conduction edge or within 0.3 eV of it, so in a larger cell the band may take its electrons.", "The perfect film here is a lower form of the cell, to which the search for this defect led.", "Its H is bonded as at charge +1, and metals nearby trap the two further electrons. Except in Ga-rich films with no In, such forms nearly always lie over their site's form at +1 in HSE06, even with the Fermi level at the conduction edge."], "nuclei": [{"nucleus": "²H of atom 167", "is": "an H on metal", "neighbours_(and_how_many_O_each_metal_has)": "Zn at 1.66 Å (4 O), In at 2.01 Å (5 O); nearest O at 2.66 and 2.69 Å", "C_Q_MHz": {"r²SCAN": 0.045, "LAK": 0.046, "HSE06": 0.047}, "η": {"r²SCAN": 0.56, "LAK": 0.56, "HSE06": 0.53}}, {"nucleus": "¹⁷O of atom 87", "is": "the most changed O within 4 Å", "neighbours_(and_how_many_O_each_metal_has)": "Ga at 1.86 Å (4 O), In at 2.14 Å (6 O), In at 2.19 Å (6 O), In at 2.39 Å (4 O)", "from_the_defect_Å": 3.27, "in_the_perfect_film": "Ga at 1.87 Å (4 O), In at 2.17 Å (5 O), In at 2.22 Å (6 O), In at 2.25 Å (6 O)", "moved_from_there_Å": 0.2, "in_the_perfect_film_in_r²SCAN": {"C_Q_MHz": 2.1, "η": 0.74}, "C_Q_MHz": {"r²SCAN": 2.76, "LAK": 2.63, "HSE06": 2.96}, "η": {"r²SCAN": 0.77, "LAK": 0.77, "HSE06": 0.75}}, {"nucleus": "⁶⁷Zn of atom 59", "is": "the nearest metal to an H on metal", "neighbours": "O at 1.96, 1.99, 2.01 and 2.38 Å; H at 1.66 Å; nearest metal Ga at 2.94 Å", "from_the_defect_Å": 1.66, "in_the_perfect_film": "O at 1.96, 1.97, 1.99, 2.01 and 2.41 Å; nearest metal Zn at 2.88 Å", "moved_from_there_Å": 0.12, "in_the_perfect_film_in_r²SCAN": {"C_Q_MHz": 12.3, "η": 0.91}, "C_Q_MHz": {"r²SCAN": 20.2, "LAK": 20.8, "HSE06": 20.6}, "η": {"r²SCAN": 0.22, "LAK": 0.21, "HSE06": 0.22}}, {"nucleus": "¹¹⁵In of atom 22", "is": "a metal with a share of the trapped electrons", "neighbours": "O at 2.12, 2.16, 2.33 and 2.39 Å; nearest metal Ga at 2.64 Å", "from_the_defect_Å": 2.3, "in_the_perfect_film": "O at 2.07, 2.13, 2.17, 2.21 and 2.31 Å; nearest metal Zn at 3.16 Å", "moved_from_there_Å": 0.19, "s_electrons_gained_in_r²SCAN": 0.17, "in_the_perfect_film_in_r²SCAN": {"C_Q_MHz": 379, "η": 0.19}, "C_Q_MHz": {"r²SCAN": 292, "LAK": 296, "HSE06": 306}, "η": {"r²SCAN": 0.89, "LAK": 0.98, "HSE06": 0.94}}, {"nucleus": "⁷¹Ga of atom 43", "is": "a metal with a share of the trapped electrons", "neighbours": "O at 1.83, 1.85 and 1.90 Å; nearest metal In at 2.64 Å", "from_the_defect_Å": 2.47, "in_the_perfect_film": "O at 1.81, 1.84, 1.86 and 1.87 Å; nearest metal Zn at 2.88 Å", "moved_from_there_Å": 1.25, "s_electrons_gained_in_r²SCAN": 0.07, "in_the_perfect_film_in_r²SCAN": {"C_Q_MHz": 13.1, "η": 0.12}, "C_Q_MHz": {"r²SCAN": 16.6, "LAK": 17.0, "HSE06": 16.9}, "η": {"r²SCAN": 0.51, "LAK": 0.64, "HSE06": 0.53}}], "other_atoms_within_4_Å": {"columns": "the atom (and its neighbours), its distance from the defect in Å, C_Q in MHz in the perfect film in r²SCAN, the same here in r²SCAN, LAK and HSE06, and η here in r²SCAN", "rows": ["In 41 (5 O and 1 H, was 6 O) 2.01 -159 162 159 170 0.84", "O 156 (In2GaZn) 2.50 -4.31 -3.68 -3.54 -3.76 0.93", "Zn 65 (4 O, was 5 O) 2.56 11.3 15.2 15.5 15.6 0.61", "O 114 (In4Zn) 2.66 -1.98 -2.17 -2.06 -2.22 0.11", "O 83 (Ga3) 2.86 6.24 5.55 5.22 5.70 0.20", "O 92 (In2GaZn) 2.91 -2.55 -2.64 -2.53 -2.76 0.16", "O 121 (InZn3) 2.96 2.10 2.66 2.55 2.74 0.41", "O 149 (Ga2Zn) 2.99 5.23 5.72 5.36 5.87 0.58", "O 147 (In2GaZn) 2.99 2.01 -1.79 -1.72 -1.87 0.82", "O 101 (In2Ga) 3.04 4.41 3.26 3.05 3.41 0.55", "O 129 (In2GaZn) 3.11 2.48 2.92 2.78 3.05 0.36", "Ga 46 (4 O) 3.21 11.4 13.4 13.4 14.0 0.18", "O 138 (InGaZn) 3.21 4.21 4.64 4.33 4.83 0.67", "O 130 (InGaZn) 3.30 4.66 4.21 3.98 4.36 0.12", "Ga 42 (4 O) 3.33 15.1 -16.3 -16.2 -17.0 0.69", "Ga 45 (4 O) 3.37 23.5 18.2 18.3 18.9 0.91", "Ga 51 (4 O) 3.59 15.9 -13.1 -13.2 -13.6 0.66", "In 19 (6 O) 3.75 -210 -190 -189 -199 0.56", "O 111 (In3Ga, was In2Ga) 3.95 4.56 3.53 3.33 3.69 0.91"]}, "run_times": ["r²SCAN ground state, with core levels and field gradients, in VASP, 2 runs (168 atoms): 471 to 845 s each on 16 vCPUs (AMD EPYC, Intel Xeon).", "LAK ground state, with core levels and field gradients, in VASP (168 atoms): 792 s on 16 vCPUs (AMD EPYC).", "HSE06 ground state, with core levels and field gradients, in VASP (168 atoms): 2,879 s on 16 vCPUs (AMD EPYC)."]}